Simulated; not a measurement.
{"formula": "RuIr6Zn", "space_group": "P4/mmm", "property": "Mössbauer parameters", "of": {"nucleus": "99Ru"}, "method": {"name": "r²SCAN", "program": "dft", "known_error": "In our tests its isomer shifts missed 11 measured ones by 0.06 mm/s on average, of a range of 1.9."}, "notes": ["The parameters are for atoms at rest. Velocities are for the γ ray of 89.4 keV. The coupling is eQVzz, for the excited level's tabulated quadrupole moment Q of +231 mb (Stone, IAEA, INDC(NDS)-0833, 2021).", "The isomer shift is against Ru metal, from the density at the nucleus by a straight line that is fitted to the measured shifts of 11 sites. Four of those are complex ions, which we calculated in salts of our own choice. We haven't compared this nucleus's calculated couplings with measured ones.", "Spin–orbit coupling is left out, which can move the gradients at and beside Ir. In our tests it moved some heavy elements' by next to nothing, and Bi's in Bi₂Se₃ by over half."], "structure": {"cell": {"a": 3.83, "c": 7.66}, "sites": [["Ru", "1a", 0, 0, 0], ["Ir", "1c", 0.5, 0.5, 0], ["Ir", "1d", 0.5, 0.5, 0.5], ["Ir", "4i", 0, 0.5, 0.2455], ["Zn", "1b", 0, 0, 0.5]], "relaxed_in": "r²SCAN", "starting_structure": "a calculated one from the Alexandria database"}, "values": {"sites": {"Ru": {"isomer_shift_mm_per_s": -0.16, "quadrupole_coupling_mm_per_s": -0.06, "Vzz_1e21_V_per_m2": -0.84, "asymmetry": 0, "Vzz_axis": "along c"}}}, "ground_state": {"method": "r²SCAN", "program": "dft", "energy_above_hull_meV_per_atom": 35, "magnetic_order": "none"}, "notes_on_the_results": {"notes": ["By Löwdin's projections, Ru's d orbitals hold 7.18 electrons, and dxy + dx²−y² − (dxz + dyz)/2 − dz² is +0.01, with z along the axis of Vzz. These counts move charge from anions to cations, so they compare only between sites with like neighbours, and to about 0.03 electron. A positive imbalance makes Vzz more positive, but uneven p orbitals, which aren't counted, often outweigh it."]}, "run_times": {"this_property": ["r²SCAN single point with electric field gradients (8 atoms, 3,388 k-points): 18 s on 16 vCPUs (AMD EPYC).", "r²SCAN single point with electric field gradients (8 atoms, 1,690 k-points): 33 s on 4 vCPUs (AMD EPYC).", "r²SCAN single point (8 atoms, 810 k-points): 25 s on 4 vCPUs (AMD EPYC).", "Together these used 8.7 vCPU-minutes."]}}